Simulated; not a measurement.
{"formula": "EuFeO3", "space_group": "Pnma", "property": "Bader charges", "method": {"name": "r²SCAN+U (U = 2.5 eV on Fe), with Bader's analysis of the density", "program": "our DFT code", "known_error": "In our tests on over 100 crystals, our DFT code's and VASP's mean charges of an element differed by 0.01 e in the median, and by about 0.3 e at most, in perchlorates, where our DFT code's match a calculation with all the electrons."}, "notes": ["A Bader charge is not an oxidation state: in a salt it's usually smaller, and in an alloy it also counts how the atoms share the space.", "Our own script averages the atoms' charges, and gives any maximum of the density on a bond between two like atoms of a non-metal or metalloid to those atoms.", "The remaining notes are on the crystal's structure and ground state.", "r²SCAN puts Eu's filled 4f levels too high, which narrows the gap of a compound of divalent Eu or closes it, and its volume can be 5% too small. It also binds trivalent Eu too weakly, by about 0.6 eV for each Eu atom beyond its usual error, in our test against measurement.", "Beside the open 4f shell of trivalent Ce, Eu or Yb, the gap in r²SCAN+U usually opens at the 4f levels, and was 4 to 8 times too narrow in our tests on five oxides.", "r²SCAN+U can choose the wrong magnetic order, or give one to a crystal that really has none."], "caution": "The crystal's structure or ground state is in some doubt; see the notes after the results.", "values": {"mean_charges_e": {"Eu": 2.07, "Fe": 1.89, "O": -1.32}, "mean_basin_volumes_Å3": {"Eu": 14.6, "Fe": 7.3, "O": 12.1}}, "structure": {"cell": {"a": 5.565, "b": 7.716, "c": 5.412}, "sites": [["Eu", "4c", 0.0502, 0.25, 0.493], ["Fe", "4a", 0, 0, 0], ["O", "4c", 0.472, 0.25, 0.5895], ["O", "8d", 0.1944, 0.5448, 0.6938]], "relaxed_in": "r²SCAN+U (U = 2.5 eV on Fe)", "starting_structure": "a measured one from the Crystallography Open Database"}, "ground_state": {"method": "r²SCAN+U", "program": "our DFT code", "energy_above_hull_meV_per_atom": 0, "magnetic_order": "ferrimagnetic"}, "notes_on_the_results": {"notes": ["The remaining notes are on the crystal's structure and ground state.", "Its Eu has a moment of about 6 μB, which marks it as trivalent, or nearly so. The real trivalent ion has no moment in its ground state, since its orbital moment, which is left out here, cancels its spin. r²SCAN+U also puts its one empty majority-spin 4f level at or just above the Fermi level, which closes any real gap or makes it far too narrow."]}, "run_times": {"this_property": ["Our DFT code, r²SCAN+U single point with Bader charges (20 atoms, 180 k-points, spin-polarised): 84 s on 16 vCPUs (AMD EPYC)."]}}